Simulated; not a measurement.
{"formula": "VSbS4", "space_group": "C2/m", "property": "one free layer's structure and bands, and the energy to peel it off the crystal", "method": {"name": "r²SCAN+rVV10, with HSE06 for the gap that is marked so", "program": "dft", "known_error": "Layers with moments or a Hubbard U are all but untested against measurement, and in our tests of r²SCAN+rVV10 on others its exfoliation energies lay within the wide scatter of measurements for three crystals and 35% under the one measurement for a fourth, the gaps of 11 monolayers were on average a fifth narrower than tunnelling spectra give on a substrate (which itself narrows them), and the ionisation energies of three dichalcogenides were within 0.15 eV of the usual values on a substrate, so that with the narrow gaps their affinities came out 0.4 to 0.6 eV too large, while wide-gap BN's ionisation energy was 1.5 eV too small. Those tests were all without HSE06."}, "notes": ["The gap is called direct or indirect in the zone of the layer's magnetic cell.", "Here k is in the reciprocal vectors of the layer's cell.", "The layer's other figures leave out spin–orbit coupling.", "The free layer keeps the order of spins that it has within the crystal, and no other was tried.", "The shortest contact between the crystal's layers is S–S.", "The layer was relaxed with about 14 Å of vacuum between its images, keeping its symmetry, and wasn't tested for distortions or unstable vibrations. Its cell is converged to about 0.3% by its stress, with any steps made between relaxations in fixed cells.", "The space group and the ground state are the bulk crystal's, as are the sizes of the errors in the later notes, though their warnings about the method hold for the layer too.", "The remaining notes are on the crystal's structure and ground state.", "Without a U, the gap in r²SCAN+rVV10 of a compound with moments on an open d shell can be several times too narrow.", "r²SCAN+rVV10 can choose the wrong magnetic order, or give one to a crystal that really has none."], "caution": "Some of these results are doubtful; see the notes after them.", "structure": {"free_layer": {"layer_group_in_its_standard_setting": "p2/m11", "cell": {"a": 7.002, "b": 7.152, "gamma": 119.31}, "columns": ["element", "x", "y", "height_Å", "moment_within_its_sphere_μB"], "atoms": [["V", 0.0, 0.0, 0.0, 1.48], ["V", 0.5, 0.0, 0.0, -1.48], ["Sb", 0.0, 0.5, 0.0, 0.0], ["Sb", 0.5, 0.5, 0.0, 0.0], ["S", 0.3423, 0.6845, -1.434, 0.08], ["S", 0.8423, 0.6845, -1.434, -0.08], ["S", 0.3301, 0.1601, -1.352, 0.0], ["S", 0.8301, 0.1601, -1.352, 0.0], ["S", 0.1699, 0.8398, 1.352, 0.0], ["S", 0.6699, 0.8398, 1.352, 0.0], ["S", 0.1577, 0.3155, 1.434, -0.08], ["S", 0.6577, 0.3155, 1.434, 0.08]], "relaxed_in": "r²SCAN+rVV10"}, "bulk_crystal": {"cell": {"a": 13.086, "b": 3.503, "c": 6.252, "beta": 117.8}, "sites": [["V", "2a", 0, 0, 0], ["Sb", "2d", 0, 0.5, 0.5], ["S", "4i", 0.1236, 0, 0.8055], ["S", "4i", 0.3832, 0, 0.7258]], "relaxed_in": "r²SCAN+rVV10", "starting_structure": "a calculated one from the Alexandria database"}}, "values": {"exfoliation_energy_meV_per_Å2": 17.9, "exfoliation_energy_meV_per_atom": 65, "layer_band_gap_eV": 0.69, "layer_gap_is_direct": true, "layer_valence_top_at": "k = (0, 0.5)", "layer_conduction_bottom_at": "k = (0, 0.5)", "layer_band_gap_hse06_eV": 1.52, "layer_band_gap_with_spin_orbit_eV": 0.69, "layer_ionisation_energy_eV": 6.36, "layer_electron_affinity_eV": 5.67, "layer_magnetic_order": "antiferromagnetic", "layer_thickness_between_outermost_nuclei_Å": 2.87, "layer_strain_when_freed_percent": {"least": -0.2, "greatest": 0.0}, "layer_spacing_in_the_crystal_Å": 5.79, "shortest_contact_between_layers_Å": 3.52}, "ground_state": {"method": "r²SCAN+rVV10", "program": "dft", "energy_above_hull_meV_per_atom": 23, "magnetic_order": "antiferromagnetic"}, "notes_on_the_results": {"notes": ["Where the edges lie is less sure than the gap, since other valleys may come close.", "In HSE06, by the DFT code, at the same positions and without spin–orbit coupling, the layer's gap is 1.52 eV. The crystal's gap in HSE06 is 1.21 eV.", "In the DFT code's r²SCAN+rVV10, the layer's gap is 0.69 eV with spin–orbit coupling and 0.69 eV without. The run with the coupling was started with the spins along the layer's normal.", "The cell given is the layer's magnetic one, with 2 times the area of its chemical cell."]}, "run_times": {"this_property": ["r²SCAN+rVV10 single point, 11 runs (12 atoms, spin-polarised): from 8 s to 15 s (both of those: 175 k-points) on 16 vCPUs (AMD EPYC), summing to 2.2 min.", "r²SCAN+rVV10 relaxation in a fixed cell, 4 runs (12 atoms, 25 k-points, spin-polarised, cell with vacuum, 4 steps): 10 to 13 s each on 16 vCPUs (AMD EPYC), summing to 45 s.", "r²SCAN+rVV10 single point with band energies, 5 runs (12 atoms, spin-polarised, cell with vacuum): from 13 s (16 k-points, bands at 10 k-points) to 36 s (25 k-points, bands at 78 k-points) on 16 vCPUs (AMD EPYC), summing to 1.9 min.", "HSE06 single point with band energies, 2 runs (12 atoms, spin-polarised): 27 s (3×3×3 k-mesh, bands at 6 k-points) and 33 s (9 k-points, bands at 4 k-points, cell with vacuum) on 16 vCPUs (AMD EPYC).", "r²SCAN+rVV10+SOC single point with band energies (12 atoms, 16 k-points, bands at 10 k-points, cell with vacuum): 33 s on 16 vCPUs (AMD EPYC).", "Together these used 1.7 vCPU-hours."]}}